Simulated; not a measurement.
{"formula": "Sm3InS6", "space_group": "Pnnm", "property": "band gap", "method": {"name": "HSE06, without phonons or spin–orbit coupling", "program": "our DFT code", "known_error": "In our tests on six semiconductors with 4f electrons in the core, HSE06's gap was narrower than the measured one, mostly an edge of absorption, by 0.35 eV on average and by up to 0.6."}, "notes": ["Real 4f levels can lie within the gap, and absorb light below it.", "The gap with spin–orbit coupling isn't calculated, since our PAW files with 4f electrons in the core are only scalar-relativistic.", "Spin–orbit coupling, which is left out, may narrow this gap.", "The remaining notes are on the crystal's structure and ground state.", "Sm is calculated as trivalent, with its 4f electrons held in the core, so their moment and levels are left out. Its PAW file is pslibrary's, regenerated with an added f projector that was set by agreement with VASP.", "Sm's empty 4f level may really lie below the conduction band, and narrow the gap."], "structure": {"cell": {"a": 13.709, "b": 16.65, "c": 3.918}, "sites": [["Sm", "4g", 0.2482, 0.1059, 0], ["Sm", "4g", 0.311, 0.8538, 0], ["Sm", "4g", 0.4597, 0.2768, 0], ["In", "2a", 0, 0, 0], ["In", "2c", 0, 0.5, 0], ["S", "4g", 0.1114, 0.2528, 0], ["S", "4g", 0.1121, 0.885, 0], ["S", "4g", 0.182, 0.7135, 0], ["S", "4g", 0.1896, 0.4801, 0], ["S", "4g", 0.4054, 0.584, 0], ["S", "4g", 0.4794, 0.1034, 0]], "relaxed_in": "r²SCAN", "starting_structure": "a measured one from the Crystallography Open Database"}, "values": {"band_gap_eV": 1.75, "gap_type": "direct", "valence_top_at": "Γ", "conduction_bottom_at": "Γ", "least_direct_gap_eV": 1.75, "band_gap_with_spin_orbit_eV": null}, "ground_state": {"method": "r²SCAN", "program": "our DFT code", "energy_above_hull_meV_per_atom": 0, "band_gap_eV": 1.28, "magnetic_order_without_4f_moments": "none"}, "run_times": {"this_property": ["Our DFT code, HSE06 single point with band energies (40 atoms, 10 k-points, bands at 7 k-points): 11 min on 32 vCPUs (AMD EPYC)."]}}